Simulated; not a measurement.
{"subject": "A step of wet etching: the Si–Si bond of Si(GeH₃)(SiH₃)(OH)–SiH₃, attacked in water by F⁻, with 3 further water molecules", "context": "The cluster is a free molecule that stands for one site of SiGe, with no lattice to hold it. The etchant is met in ammonium fluoride and buffered HF. Clusters and etchants are crossed systematically, so this needn't be a workable etch, and one step's rate isn't a film's etch rate.", "cluster_smiles": "O[Si:1]([SiH3])([GeH3])[SiH3:2]", "etchant_smiles": "[F-:3]", "numbered_atoms": "1 is the centre, 2 leaves it, and 3 or an atom like it attacks. Protons on N, O, S and halogens are free to move, so the names are of the starting forms.", "total_charge": -1, "method": {"search": "A learned potential (OrbMol-v2), with a correction for the solvent that we fitted to DFT, searched at random for the complexes, intermediates and saddles, with protons passing directly or by way of the other molecules. It kept only paths on which the named etchant breaks the named bond, though a water may bind the centre too, and which leave the cluster's other bonds whole. So an attack by another of the molecules, on another bond or on a capping group may be faster. Most of that search ran on a quicker network that we taught to copy the potential, which then refined the lowest. All structures are closed shells, so no path by way of radicals, or of the solid's own electrons and holes, was searched.", "structures_and_vibrations": "B3LYP-D4 in PySCF, in a C-PCM continuum of water with SMD's radii (but at least 2 Å for metals), then converged the lowest candidates, followed each saddle downhill to both its ends by relaxations in short steps, and gave the vibrations, by differences of its forces. Its basis is def2-SVP on H to F, and def2-TZVP on heavier atoms without the main groups' f functions, with diffuse functions on N, chalcogens and halogens. Every structure, vibration and energy here is from DFT or beyond. ", "energies": "Final energies are single points by PySCF, in the def2-TZVPD basis with density fitting, in SMD's continuum of water at 25 °C, with SMD18's radii for Br and I and at least 2 Å for each metal. Elements past Kr have def2's scalar-relativistic core potentials, and there is no other relativity, no spin–orbit coupling and no counterpoise correction. The second continuum is C-PCM, with 1.2 times the van der Waals radii (1.32 Å for H, and at least 2.4 Å for metals) and no surface tensions. The values in a vacuum are on the same structures. There most ions with two or more negative charges don't bind their last electrons, which only the basis holds in. CCSD(T) is a composite estimate of its basis limit in a vacuum, with ωB97M-V's solvation energy added: Hartree–Fock in quadruple zeta, MP2's correlation extrapolated from triple and quadruple zeta (both by PySCF), and Psi4's DLPNO-CCSD(T) less its local MP2 in triple zeta, with its normal cut-offs, but for a tight one on pairs and looser ones on triples. The bases are jun-cc-pV(n+d)Z for H, B to F and Al to Cl, cc-pwCVnZ for the d block, and aug-cc-pwCVnZ less its highest diffuse shell for the heavier p block, with core potentials from Cu on. The d block's outer cores and the heavier p block's d shells are correlated, and other cores are frozen. On 14 small reactions of ours, the local approximation was 0.014 eV (0.6% of their mean size) from canonical CCSD(T) on average, and at most 0.04 eV (3%), and bound every complex a little too weakly.", "charges_and_bond_orders": "Charges, Wiberg's bond orders (both in intrinsic atomic orbitals) and frontier levels are ωB97M-V's in SMD. Atoms are numbered by their lines in that point's own structure, and angles are in degrees.", "free_energies": "A free energy adds to each method's energy the zero-point and thermal terms of a rigid rotor and harmonic oscillator, with Grimme's free-rotor entropy for soft modes, at 1 mol/L. Each state is the lowest arrangement that was found for it, with no symmetry number or entropy of conformers, so values are for one bond. Changes of conformer and of hydrogen bonds, the moves of protons away from an intermediate's centre or within the reactants' and products' complexes, and a metal's uptake of water are all taken to be fast.", "barriers_and_rates": "The barrier is the largest rise in free energy along the path, from the separate reactants, their complex, or any intermediate that is reached before that rise's top. B3LYP-D4, with estimated thermal terms, judges which minima off the path are so reached. But where such a minimum seemed deep enough to raise the barrier, and its way in lay within about 30 kJ/mol of that top, ωB97M-V at 25 °C settles it for all methods. Every method's barrier is along the path that is lowest by ωB97M-V, which needn't be its own lowest. Rates are Eyring's, with no tunnelling or recrossing. The continuum is that of pure water at 25 °C at every temperature, which is a rough stand-in for a hot or concentrated bath, and its own entropy is counted in the energy. Bringing molecules together costs a gas's entropy here, so a barrier from the separate reactants probably grows too fast with temperature, by roughly 15 kJ/mol in 100 K, and these rates give no reliable activation energy."}, "known_errors": "These calculations missed their check against measurements, in every method. On 31 measured rates of molecules in water, ωB97M-V's barriers are 13 kJ/mol (17%) off on average, which is over a hundredfold in rate. It orders 49 of 53 clearly different pairs of molecules' rates rightly, but its differences are about as far off as the measured ones are large. Against 19 etch rates of Si, Ge and their compounds, each taken as one site's barrier, it's 27 kJ/mol (30%) off, and orders only 16 of 21 clear pairs rightly, so it doesn't predict selectivities. Its 22 activation energies are 30 kJ/mol (51%) too low on average. No molecule tested an oxidation, fluoride's attack on Si, or any bond of Si or Ge but Si–O, and nothing tested HfO₂, ZrO₂, a low-k film or any III–V compound but AlN. For Si–Si and Si–H bonds, ωB97M-V's barriers are 4 kJ/mol (5%) off on average against five etch rates of silicon, in baths with no oxidant. In our own tests, three new searches in place of the one, with an earlier and less thorough way of following them up, moved 102 barriers by 4 kJ/mol (6%) on average, 13 of them by over 10, and by at most 26. Converging and vibrating the structures again in a triple-zeta basis on every atom moved 21 smaller cases' barriers by 1.2 kJ/mol (1.4%) on average, and by at most 4. The forces leave out the grid's response. Adding it, on a finer grid, moved 34 structures' free energies by 0.3 kJ/mol on average (0.4% of a typical barrier), and by at most 3.", "separate_reactants": {"about": "The zero of every level is the cluster alone at 1 mol/L, and the etchant together with its waters at 1 mol/L, each in the continuum.", "cluster": {"centre": "Si2", "centre's_charge": 0.56, "centre's_neighbours": [{"atoms": "Si2–Si4", "group": "SiH₃, which leaves", "length_ang": 2.345, "bond_order": 0.97, "charge": 0.39}, {"atoms": "Si2–O1", "group": "OH", "length_ang": 1.681, "bond_order": 0.74, "charge": -0.9, "hydrogen_bonds_accepted": 0, "angle_from_the_leaving_atom": 106}, {"atoms": "Si2–Si3", "group": "SiH₃", "length_ang": 2.354, "bond_order": 0.95, "charge": 0.36, "angle_from_the_leaving_atom": 110}, {"atoms": "Si2–Ge5", "group": "GeH₃", "length_ang": 2.4, "bond_order": 0.94, "charge": 0.2, "angle_from_the_leaving_atom": 110}], "highest_filled_eV": -9.168, "lowest_empty_eV": 0.744}, "etchant_with_its_waters": {"molecules": "F⁻ + 3 H₂O", "highest_filled_eV": -11.043, "imaginary_modes_counted_as_real_per_cm": ["44i"]}}, "mechanism": "associative: the centre takes a new group, and the bond breaks afterwards", "lowest_path_found": [{"point": "the reactants' complex", "molecules": "GeSi₃H₁₀O + F⁻ + 3 H₂O", "free_energy_at_25_C_kJ_per_mol": {"ωB97M-V": 18.7, "PBE0-D3(BJ)": 15.7, "r²SCAN-D4": 12.7, "LC-ωPBE-D3(BJ)": 21.1, "ωB97M-V in C-PCM": 19.5}, "energy_without_thermal_terms_by_ωB97M-V_kJ_per_mol": -48.6, "centre": "Si2", "centre's_charge": 0.55, "centre's_neighbours": [{"atoms": "Si2–Si5", "group": "SiH₃, which leaves", "length_ang": 2.354, "bond_order": 0.95, "charge": 0.36}, {"atoms": "Si2–O1", "group": "OH", "length_ang": 1.664, "bond_order": 0.77, "charge": -0.92, "hydrogen_bonds_accepted": 1, "angle_from_the_leaving_atom": 112}, {"atoms": "Si2–Si3", "group": "SiH₃", "length_ang": 2.348, "bond_order": 0.97, "charge": 0.38, "angle_from_the_leaving_atom": 109}, {"atoms": "Si2–Ge4", "group": "GeH₃", "length_ang": 2.403, "bond_order": 0.94, "charge": 0.17, "angle_from_the_leaving_atom": 108}]}, {"point": "saddle 1", "what": "Between the two ends of its descents, Si2–F6 forms.", "unstable_mode_per_cm": "99i", "that_mode_mostly_changes": ["Si2–F6"], "free_energy_at_25_C_kJ_per_mol": {"ωB97M-V": 46.1, "PBE0-D3(BJ)": 53.5, "r²SCAN-D4": 46.7, "LC-ωPBE-D3(BJ)": 56.1, "ωB97M-V in C-PCM": 39.3}, "energy_without_thermal_terms_by_ωB97M-V_kJ_per_mol": -25.8, "centre": "Si2", "centre's_charge": 0.65, "centre's_neighbours": [{"atoms": "Si2–Si5", "group": "SiH₃, which leaves", "length_ang": 2.345, "bond_order": 0.94, "charge": 0.36}, {"atoms": "Si2–O1", "group": "OH", "length_ang": 1.699, "bond_order": 0.7, "charge": -0.86, "hydrogen_bonds_accepted": 1, "angle_from_the_leaving_atom": 118}, {"atoms": "Si2–Si3", "group": "SiH₃", "length_ang": 2.343, "bond_order": 0.95, "charge": 0.38, "angle_from_the_leaving_atom": 115}, {"atoms": "Si2–Ge4", "group": "GeH₃", "length_ang": 2.431, "bond_order": 0.88, "charge": 0.11, "angle_from_the_leaving_atom": 103}, {"atoms": "Si2–F6", "group": "F", "length_ang": 2.242, "bond_order": 0.16, "charge": -0.71, "hydrogen_bonds_accepted": 1, "angle_from_the_leaving_atom": 79}]}, {"point": "intermediate 1", "what": "an adduct", "molecules": "GeSi₃H₁₀OF⁻ + 3 H₂O", "free_energy_at_25_C_kJ_per_mol": {"ωB97M-V": 23.8, "PBE0-D3(BJ)": 30.2, "r²SCAN-D4": 23.5, "LC-ωPBE-D3(BJ)": 39.2, "ωB97M-V in C-PCM": 17.0}, "energy_without_thermal_terms_by_ωB97M-V_kJ_per_mol": -47.6, "centre": "Si2", "centre's_charge": 0.83, "centre's_neighbours": [{"atoms": "Si2–Si5", "group": "SiH₃, which leaves", "length_ang": 2.349, "bond_order": 0.93, "charge": 0.3}, {"atoms": "Si2–O1", "group": "OH", "length_ang": 1.713, "bond_order": 0.66, "charge": -0.87, "hydrogen_bonds_accepted": 1, "angle_from_the_leaving_atom": 122}, {"atoms": "Si2–Si3", "group": "SiH₃", "length_ang": 2.348, "bond_order": 0.93, "charge": 0.33, "angle_from_the_leaving_atom": 116}, {"atoms": "Si2–Ge4", "group": "GeH₃", "length_ang": 2.569, "bond_order": 0.7, "charge": -0.03, "angle_from_the_leaving_atom": 89}, {"atoms": "Si2–F6", "group": "F", "length_ang": 1.802, "bond_order": 0.38, "charge": -0.65, "hydrogen_bonds_accepted": 1, "angle_from_the_leaving_atom": 93}]}, {"point": "saddle 2", "what": "Between the two ends of its descents, Si2–Si5 breaks.", "unstable_mode_per_cm": "96i", "that_mode_mostly_changes": ["Si2–Si5"], "free_energy_at_25_C_kJ_per_mol": {"ωB97M-V": 64.5, "PBE0-D3(BJ)": 73.5, "r²SCAN-D4": 69.3, "LC-ωPBE-D3(BJ)": 89.8, "ωB97M-V in C-PCM": 58.1}, "energy_without_thermal_terms_by_ωB97M-V_kJ_per_mol": -9.0, "centre": "Si2", "centre's_charge": 1.1, "centre's_neighbours": [{"atoms": "Si2–Si5", "group": "SiH₃, which leaves", "length_ang": 3.518, "bond_order": 0.12, "charge": -0.28}, {"atoms": "Si2–O1", "group": "OH", "length_ang": 1.652, "bond_order": 0.78, "charge": -0.9, "hydrogen_bonds_accepted": 1, "angle_from_the_leaving_atom": 91}, {"atoms": "Si2–Si3", "group": "SiH₃", "length_ang": 2.344, "bond_order": 0.95, "charge": 0.34, "angle_from_the_leaving_atom": 69}, {"atoms": "Si2–Ge4", "group": "GeH₃", "length_ang": 2.397, "bond_order": 0.93, "charge": 0.15, "angle_from_the_leaving_atom": 73}, {"atoms": "Si2–F6", "group": "F", "length_ang": 1.666, "bond_order": 0.55, "charge": -0.61, "hydrogen_bonds_accepted": 0, "angle_from_the_leaving_atom": 165}]}, {"point": "intermediate 2", "what": "an intermediate with the bond broken and a new group on the centre", "molecules": "GeSi₂H₇OF + SiH₃⁻ + 3 H₂O", "free_energy_at_25_C_kJ_per_mol": {"ωB97M-V": 53.8, "PBE0-D3(BJ)": 60.8, "r²SCAN-D4": 53.4, "LC-ωPBE-D3(BJ)": 76.9, "ωB97M-V in C-PCM": 49.9}, "energy_without_thermal_terms_by_ωB97M-V_kJ_per_mol": -5.7, "centre": "Si2", "centre's_charge": 1.13, "centre's_neighbours": [{"atoms": "Si2–Si5", "group": "SiH₃, which leaves", "length_ang": 4.121, "bond_order": 0, "charge": -0.23}, {"atoms": "Si2–O1", "group": "OH", "length_ang": 1.641, "bond_order": 0.81, "charge": -0.89, "hydrogen_bonds_accepted": 1, "angle_from_the_leaving_atom": 46}, {"atoms": "Si2–Si3", "group": "SiH₃", "length_ang": 2.358, "bond_order": 0.93, "charge": 0.32, "angle_from_the_leaving_atom": 68}, {"atoms": "Si2–Ge4", "group": "GeH₃", "length_ang": 2.393, "bond_order": 0.94, "charge": 0.17, "angle_from_the_leaving_atom": 142}, {"atoms": "Si2–F6", "group": "F", "length_ang": 1.646, "bond_order": 0.58, "charge": -0.6, "hydrogen_bonds_accepted": 0, "angle_from_the_leaving_atom": 109}]}, {"point": "saddle 3", "what": "Between the two ends of its descents, H10 moves from O1 to Si5.", "unstable_mode_per_cm": "900i", "that_mode_mostly_changes": ["O1–H10", "Si5–H10"], "free_energy_at_25_C_kJ_per_mol": {"ωB97M-V": 50.9, "PBE0-D3(BJ)": 55.1, "r²SCAN-D4": 42.8, "LC-ωPBE-D3(BJ)": 71.1, "ωB97M-V in C-PCM": 46.5}, "energy_without_thermal_terms_by_ωB97M-V_kJ_per_mol": 1.6, "note": "By ωB97M-V, with the thermal terms, it lies under a neighbouring minimum, and so is no barrier from that side.", "centre": "Si2", "centre's_charge": 1.14, "centre's_neighbours": [{"atoms": "Si2–Si5", "group": "SiH₃, which leaves", "length_ang": 4.045, "bond_order": 0, "charge": -0.08}, {"atoms": "Si2–O1", "group": "OH", "length_ang": 1.624, "bond_order": 0.86, "charge": -0.94, "hydrogen_bonds_accepted": 1, "angle_from_the_leaving_atom": 44}, {"atoms": "Si2–Si3", "group": "SiH₃", "length_ang": 2.361, "bond_order": 0.92, "charge": 0.3, "angle_from_the_leaving_atom": 71}, {"atoms": "Si2–Ge4", "group": "GeH₃", "length_ang": 2.397, "bond_order": 0.93, "charge": 0.16, "angle_from_the_leaving_atom": 144}, {"atoms": "Si2–F6", "group": "F", "length_ang": 1.651, "bond_order": 0.57, "charge": -0.6, "hydrogen_bonds_accepted": 0, "angle_from_the_leaving_atom": 107}], "other_changing_bonds": [{"atoms": "O1–H10", "length_ang": 1.168, "bond_order": 0.45}, {"atoms": "Si5–H10", "length_ang": 1.919, "bond_order": 0.46}], "other_imaginary_modes_counted_as_real_per_cm": ["20i"]}, {"point": "the products' complex", "molecules": "GeSi₂H₆OF⁻ + SiH₄ + 3 H₂O", "free_energy_at_25_C_kJ_per_mol": {"ωB97M-V": -59.4, "PBE0-D3(BJ)": -38.0, "r²SCAN-D4": -56.0, "LC-ωPBE-D3(BJ)": -39.5, "ωB97M-V in C-PCM": -60.1}, "energy_without_thermal_terms_by_ωB97M-V_kJ_per_mol": -118.8, "centre": "Si2", "centre's_charge": 1.18, "centre's_neighbours": [{"atoms": "Si2–Si5", "group": "SiH₄, which leaves", "length_ang": 4.584, "bond_order": 0, "charge": 0.56}, {"atoms": "Si2–O1", "group": "O", "length_ang": 1.589, "bond_order": 1.0, "charge": -1.07, "hydrogen_bonds_accepted": 2}, {"atoms": "Si2–Si3", "group": "SiH₃", "length_ang": 2.366, "bond_order": 0.9, "charge": 0.28}, {"atoms": "Si2–Ge4", "group": "GeH₃", "length_ang": 2.411, "bond_order": 0.88, "charge": 0.11}, {"atoms": "Si2–F6", "group": "F", "length_ang": 1.661, "bond_order": 0.56, "charge": -0.61, "hydrogen_bonds_accepted": 0}], "imaginary_modes_counted_as_real_per_cm": ["11i"]}], "barrier": {"at_25_C_kJ_per_mol": {"ωB97M-V": 64.5, "PBE0-D3(BJ)": 73.5, "r²SCAN-D4": 69.3, "LC-ωPBE-D3(BJ)": 89.8, "ωB97M-V in C-PCM": 58.1}, "range_over_the_methods_kJ_per_mol": 31.7, "that_range_as_percent_of_ωB97M-V's_barrier": 49, "by_ωB97M-V_it_runs": "from the separate reactants to saddle 2", "its_parts_by_ωB97M-V_kJ_per_mol": {"energy_in_a_vacuum": -112.5, "the_continuum": 103.6, "zero_point_energy": 10.8, "thermal_enthalpy": -4.7, "minus_T_times_entropy": 67.5}, "the_same_rise_by_the_structures'_B3LYP-D4_kJ_per_mol": 94.0}, "rates": [{"celsius": 25, "barrier_by_ωB97M-V_kJ_per_mol": 64.5, "log10_of_the_rate_per_second_with_1_mol_per_L_of_etchant": {"ωB97M-V": 1.5, "PBE0-D3(BJ)": -0.1, "r²SCAN-D4": 0.7, "LC-ωPBE-D3(BJ)": -2.9, "ωB97M-V in C-PCM": 2.6}, "log10_of_the_dilute_rate_constant_from_the_separate_reactants_by_ωB97M-V_L_per_mol_s": 1.5}, {"celsius": 80, "barrier_by_ωB97M-V_kJ_per_mol": 76.2, "log10_of_the_rate_per_second_with_1_mol_per_L_of_etchant": {"ωB97M-V": 1.6, "PBE0-D3(BJ)": 0.3, "r²SCAN-D4": 0.9, "LC-ωPBE-D3(BJ)": -2.1, "ωB97M-V in C-PCM": 2.5}}], "another_path": {"mechanism": "associative: the centre takes a new group, and the bond breaks afterwards", "points": ["the reactants' complex", "saddle 1", "intermediate 1", {"point": "saddle 4", "what": "Between the two ends of its descents, Si2–Si5 breaks and H10 moves from O1 to Si5.", "unstable_mode_per_cm": "45i", "that_mode_mostly_changes": ["Si2–Si5", "Si5–H10"], "free_energy_at_25_C_kJ_per_mol": {"ωB97M-V": 70.1, "PBE0-D3(BJ)": 79.6, "r²SCAN-D4": 74.4, "LC-ωPBE-D3(BJ)": 95.3, "ωB97M-V in C-PCM": 60.7}, "energy_without_thermal_terms_by_ωB97M-V_kJ_per_mol": 8.3, "centre": "Si2", "centre's_charge": 1.13, "centre's_neighbours": [{"atoms": "Si2–Si5", "group": "SiH₃, which leaves", "length_ang": 3.665, "bond_order": 0.07, "charge": -0.27}, {"atoms": "Si2–O1", "group": "OH", "length_ang": 1.667, "bond_order": 0.71, "charge": -0.87, "hydrogen_bonds_accepted": 2, "angle_from_the_leaving_atom": 63}, {"atoms": "Si2–Si3", "group": "SiH₃", "length_ang": 2.355, "bond_order": 0.93, "charge": 0.33, "angle_from_the_leaving_atom": 75}, {"atoms": "Si2–Ge4", "group": "GeH₃", "length_ang": 2.4, "bond_order": 0.92, "charge": 0.17, "angle_from_the_leaving_atom": 86}, {"atoms": "Si2–F6", "group": "F", "length_ang": 1.641, "bond_order": 0.6, "charge": -0.59, "hydrogen_bonds_accepted": 0, "angle_from_the_leaving_atom": 163}], "other_changing_bonds": [{"atoms": "Si5–H10", "length_ang": 2.317, "bond_order": 0.16}]}, "the products' complex"], "barrier_at_25_C_kJ_per_mol": {"ωB97M-V": 70.1, "PBE0-D3(BJ)": 79.6, "r²SCAN-D4": 74.4, "LC-ωPBE-D3(BJ)": 95.3, "ωB97M-V in C-PCM": 60.7}}, "net_reaction": {"about": "That bond's reaction with the neutral reagent, between separate molecules in the continuum with no explicit water, each at 1 mol/L but for water, which is pure. Against eight measured equilibria, ωB97M-V's net reactions are 28 kJ/mol (109%) too favourable for the four in which HF replaces a borate's OH, and 6 (47%) off on average for the rest. Against the NBS tables (Wagman et al., J. Phys. Chem. Ref. Data 11, Suppl. 2, 1982), ωB97M-V in SMD hydrates a lone HF 14 kJ/mol (43%) too weakly, and a water 4 kJ/mol (16%) too strongly, which by itself makes the side with HF too high.", "smiles": "F + O[Si]([SiH3])([SiH3])[GeH3] >> O[Si](F)([SiH3])[GeH3] + [SiH4]", "free_energy_at_25_C_kJ_per_mol": {"ωB97M-V": -135.4, "PBE0-D3(BJ)": -110.3, "r²SCAN-D4": -128.3, "LC-ωPBE-D3(BJ)": -119.0, "CCSD(T)": -128.2, "ωB97M-V in C-PCM": -136.0}, "energy_without_thermal_terms_by_ωB97M-V_kJ_per_mol": -127.7}, "other_saddles_or_held_points": {"about": "These are the structures' own B3LYP-D4 energies, with no thermal terms, above the reactants' complex. None is on the paths above.", "list": [{"between": ["the reactants' complex", "intermediate 2"], "is_a_saddle": true, "energy_kJ_per_mol": 92.1, "changing_bonds_ang": ["Si–Si 3.29"]}]}, "starts_in_the_search": 7936, "series": ["Si(OH)–SiH₃, with SiH₃ or GeH₃ on the centre, in which what changes is the number of GeH₃ groups on the centre", "Si(SiH₃)(OH)R–SiH₃, in which what changes is the group R on the centre", "Si(GeH₃)(SiH₃)(OH)–SiH₃ with each etchant"], "structures_ang": {"the separate cluster": ["O -1.982 -0.165 -0.846", "Si -0.429 -0.033 -0.214", "Si 0.600 -2.144 -0.056", "Si 0.759 1.325 -1.713", "Ge -0.472 0.991 1.957", "H -2.630 -0.680 -0.341", "H -0.190 -3.050 0.821", "H 0.728 -2.783 -1.394", "H 1.961 -1.992 0.527", "H 0.803 0.715 -3.069", "H 0.138 2.673 -1.819", "H 2.151 1.479 -1.215", "H 0.954 1.070 2.539", "H -1.346 0.171 2.931", "H -1.046 2.422 1.889"], "the reactants' complex": ["O -0.255 -0.301 1.431", "Si -0.236 -1.096 -0.032", "Si -2.058 -2.576 -0.041", "Ge -0.480 0.431 -1.871", "Si 1.747 -2.326 -0.348", "F 1.224 1.709 1.608", "O -2.469 1.507 1.562", "O 3.304 1.626 0.034", "O -0.545 3.354 0.638", "H 0.375 0.494 1.531", "H -1.955 -3.570 1.062", "H -2.089 -3.313 -1.333", "H -3.343 -1.842 0.114", "H -0.365 -0.331 -3.210", "H -1.854 1.136 -1.846", "H 0.611 1.524 -1.855", "H 1.642 -3.126 -1.598", "H 1.992 -3.258 0.786", "H 2.933 -1.433 -0.470", "H -1.913 2.238 1.211", "H -1.829 0.768 1.615", "H 2.507 1.635 0.630", "H 3.363 0.713 -0.281", "H 0.175 2.759 0.987", "H -0.482 3.278 -0.326"], "saddle 1": ["O 0.107 0.242 -1.374", "Si -0.404 0.969 0.074", "Si -2.387 2.212 -0.029", "Ge 1.361 2.639 0.159", "Si -0.087 -0.235 2.060", "F -1.936 -0.653 -0.141", "O 2.597 -0.918 -1.290", "O -1.233 -3.118 -0.430", "O 1.538 -3.442 -0.577", "H -0.503 -0.479 -1.607", "H -3.042 2.014 -1.352", "H -2.161 3.679 0.127", "H -3.352 1.810 1.030", "H 1.420 3.594 -1.066", "H 1.204 3.567 1.395", "H 2.792 2.042 0.279", "H 0.929 0.395 2.955", "H -1.344 -0.348 2.850", "H 0.395 -1.610 1.761", "H 1.732 -0.447 -1.350", "H 3.067 -0.469 -0.571", "H -1.659 -3.421 -1.245", "H -1.527 -2.167 -0.321", "H 1.927 -2.568 -0.798", "H 0.567 -3.287 -0.537"], "intermediate 1": ["O 0.001 -1.585 0.344", "Si 0.757 -0.093 0.716", "Si 2.786 -0.026 1.895", "Ge 2.053 -0.405 -1.480", "Si -0.060 1.960 -0.081", "F -0.235 -0.025 2.219", "O -3.424 0.135 -0.838", "O -1.570 -1.589 -1.899", "O -2.995 -0.028 1.926", "H -0.602 -1.886 1.042", "H 3.476 -1.347 1.817", "H 3.696 0.969 1.259", "H 2.697 0.323 3.344", "H 2.933 -1.700 -1.552", "H 3.071 0.711 -1.893", "H 1.172 -0.538 -2.771", "H -0.956 2.726 0.835", "H -0.804 1.789 -1.362", "H 1.108 2.837 -0.385", "H -3.214 1.027 -1.153", "H -2.759 -0.451 -1.279", "H -0.965 -1.637 -1.118", "H -1.023 -1.194 -2.595", "H -3.116 0.039 0.952", "H -2.027 -0.011 2.059"], "saddle 2": ["O -1.418 -0.363 1.161", "Si -1.717 -0.275 -0.462", "Si -1.919 1.931 -1.228", "Ge -0.473 -1.893 -1.719", "Si 1.455 1.123 -1.059", "F -3.269 -0.866 -0.593", "O 2.216 -0.340 2.327", "O 0.259 -2.235 2.024", "O 0.240 1.657 2.138", "H -0.835 -1.111 1.486", "H -1.217 2.121 -2.522", "H -3.368 2.217 -1.492", "H -1.470 2.939 -0.237", "H -1.208 -3.257 -1.665", "H -0.380 -1.481 -3.202", "H 0.956 -2.119 -1.189", "H 2.643 0.342 -0.482", "H 2.189 2.451 -1.252", "H 1.590 0.631 -2.492", "H 2.577 -0.232 1.429", "H 1.571 0.403 2.400", "H 1.043 -1.639 2.136", "H 0.494 -2.823 1.288", "H 0.521 1.816 1.211", "H -0.479 1.002 1.997"], "intermediate 2": ["O -1.012 -0.609 0.304", "Si -0.369 0.074 1.650", "Si 1.872 -0.570 2.001", "Ge -0.758 2.435 1.609", "Si 0.728 -3.084 -0.759", "F -1.210 -0.501 2.943", "O -2.655 0.715 -1.429", "O 1.453 0.141 -2.111", "O -0.476 2.154 -2.283", "H -0.469 -1.395 -0.118", "H 2.713 -0.163 0.849", "H 2.004 -2.034 2.220", "H 2.372 0.130 3.217", "H -0.535 3.044 3.009", "H 0.224 3.111 0.630", "H -2.197 2.753 1.156", "H 2.240 -3.100 -0.921", "H 0.603 -4.191 0.275", "H 0.361 -3.887 -1.997", "H -2.967 0.098 -2.108", "H -2.124 0.164 -0.804", "H 1.054 -0.598 -1.612", "H 0.753 0.833 -2.143", "H -0.299 2.786 -1.570", "H -1.307 1.693 -2.007"], "saddle 3": ["O -0.861 0.567 0.628", "Si -1.414 -0.783 -0.088", "Si -1.147 -0.730 -2.433", "Ge -0.489 -2.734 0.954", "Si -0.598 3.008 -1.239", "F -3.043 -0.884 0.156", "O 2.374 0.889 -0.727", "O 0.583 0.524 2.902", "O 2.720 -0.588 1.610", "H -0.713 1.502 -0.056", "H 0.288 -0.577 -2.786", "H -1.632 -2.013 -3.013", "H -1.916 0.379 -3.058", "H -0.532 -2.623 2.493", "H 0.983 -2.921 0.529", "H -1.260 -4.007 0.541", "H -0.120 4.335 -0.690", "H -1.948 3.405 -1.795", "H 0.211 2.930 -2.516", "H 1.464 1.227 -0.685", "H 2.480 0.358 0.097", "H 0.134 -0.076 3.517", "H -0.002 0.556 2.100", "H 1.965 -0.241 2.151", "H 2.473 -1.503 1.407"], "the products' complex": ["O 0.294 -0.175 -1.718", "Si 1.377 -1.094 -1.007", "Si 0.476 -3.078 -0.085", "Ge 2.728 0.100 0.595", "Si -1.111 1.022 2.209", "F 2.490 -1.649 -2.107", "O -2.583 2.200 -1.020", "O 0.208 2.427 -1.294", "O -2.306 -0.575 -1.474", "H -0.968 -0.046 1.197", "H -0.260 -3.867 -1.113", "H 1.543 -3.952 0.480", "H -0.477 -2.765 1.014", "H 3.223 1.458 0.041", "H 1.938 0.408 1.888", "H 3.982 -0.698 1.027", "H -0.537 0.561 3.497", "H -2.550 1.333 2.406", "H -0.398 2.242 1.763", "H -2.610 1.227 -1.158", "H -1.621 2.398 -1.080", "H 0.288 1.436 -1.449", "H 0.620 2.575 -0.429", "H -1.310 -0.469 -1.559", "H -2.436 -1.019 -0.623"], "saddle 4": ["O -0.368 0.100 -0.289", "Si 0.892 -0.971 -0.082", "Si 0.205 -2.996 0.906", "Ge 2.795 0.072 0.944", "Si -0.950 -0.005 2.937", "F 1.300 -1.289 -1.639", "O -1.649 2.209 -3.607", "O 0.171 2.513 -1.570", "O -2.314 -0.235 -2.339", "H -0.755 0.239 0.640", "H -1.251 -3.213 0.706", "H 0.940 -4.136 0.288", "H 0.508 -2.982 2.358", "H 2.626 1.605 0.961", "H 2.955 -0.421 2.395", "H 4.091 -0.267 0.174", "H 0.223 -0.146 3.896", "H -1.834 -1.093 3.533", "H -1.617 1.192 3.605", "H -1.150 2.087 -4.429", "H -0.964 2.396 -2.918", "H -0.017 1.696 -1.054", "H -0.023 3.243 -0.962", "H -1.677 -0.180 -1.598", "H -2.138 0.582 -2.854"]}, "run_times": ["search by a learned potential (OrbMol-v2) plus a model of solvation (25 atoms): 692 s on 32 vCPUs (Intel Xeon).", "convergence of saddles, with the descents to their ends, by B3LYP-D4 in C-PCM water, in PySCF, 5 runs (25 atoms): 548 to 942 s each on 8 vCPUs (AMD EPYC, Intel Xeon).", "relaxation of the lowest candidates by B3LYP-D4 in C-PCM water, in PySCF, 5 runs (25 atoms): 54 to 448 s each on 8 vCPUs (AMD EPYC, Intel Xeon).", "vibrations by B3LYP-D4 in C-PCM water, in PySCF, 9 runs (15 to 25 atoms): 145 to 964 s each on 16 vCPUs (AMD EPYC, Intel Xeon).", "def2-TZVPD single points in PySCF, in four functionals in SMD water, and in ωB97M-V also in C-PCM and a vacuum, 14 runs (2 to 25 atoms): 11 to 896 s each on 4 vCPUs (AMD EPYC, Intel Xeon).", "search by a learned potential (OrbMol-v2) plus a model of solvation, 3 runs (10 to 15 atoms): 24 to 170 s each on 16 vCPUs (AMD EPYC, Intel Xeon).", "relaxation of the lowest candidates by B3LYP-D4 in C-PCM water, in PySCF, 5 runs (2 to 15 atoms): 12 to 149 s each on 4 vCPUs (AMD EPYC, Intel Xeon).", "vibrations by B3LYP-D4 in C-PCM water, in PySCF, 4 runs (2 to 12 atoms): 7 to 247 s each on 4 vCPUs (AMD EPYC, Intel Xeon).", "search by a learned potential (OrbMol-v2) plus a model of solvation, 2 runs (2 to 5 atoms): 11 to 16 s each on 4 vCPUs (AMD EPYC)."]}